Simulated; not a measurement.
{"formula": "Hf4SiTe5", "space_group": "C2/m", "property": "optical response and colour of a metal", "method": {"name": "r²SCAN+rVV10", "program": "dft", "known_error": "In our tests on 21 metals, its reflectance near 633 nm missed the measured one by 4 percentage points in the median, but by 19 to 28 in copper, TiN and AuAl₂, and in an earlier test by 38 in VN."}, "notes": ["The spectrum is that of independent particles, without local fields or spin–orbit coupling. The free electrons' damping isn't calculated, but taken as 0.1 eV. The transitions between bands are smeared by 0.1 eV, and their lifetimes, which would smooth peaks and dips, are left out.", "A reflectance is a flat surface's at normal incidence, and the colour is that of its mirror reflection in daylight. They and ε are means over polarisations. The film is free-standing and has that mean ε, and the sunlight is AM1.5G. The sphere is far smaller than the wavelength, and a value for a range is a mean over photon energy.", "The lowest plasmon is taken as the first energy at which ε₁ rises through zero with an ε₂ under 2, or under 5 if that zero is sharp. The strongest peak of energy loss can lie far higher. Over 8 eV ε₁ often grazes zero, so the plasmon can be many eV wide, and another zero could have counted. Its energy hasn't been tested against measurement."], "values": {"unscreened_plasma_energy_of_free_electrons_eV": 2.78, "least_unscreened_plasma_energy_over_polarisations_eV": 1.68, "polarisation_of_plasmon_and_onset": "in the direction in which the crystal conducts best", "lowest_plasmon_eV": 17.98, "interband_onset_eV": null, "reflectance_percent": {"450 nm": 35, "550 nm": 43, "633 nm": 45, "650 nm": 45}, "permittivity_at_633_nm": {"ε1": 6.3, "ε2": 15}, "interband_ε2": {"0.5 eV": 9.1, "0.75 eV": 9.5, "1 eV": 11, "1.25 eV": 14, "1.5 eV": 14, "2 eV": 15, "3 eV": 8.4, "5 eV": 11}, "colour_CIELAB": {"L*": 71, "a*": 0, "b*": 9, "C*": 9}, "sunlight_absorbed_by_an_opaque_piece_percent": 57, "daylight_through_a_10_nm_film_percent": 33, "width_of_hyperbolic_range_eV": 0.16, "absorption_of_a_small_sphere_in_water_um2_per_um3": {"400 to 700 nm": 16, "700 to 1350 nm": 5.1}, "mean_interband_ε2_from_800_to_2500_nm": 12}, "structure": {"cell": {"a": 17.376, "b": 3.884, "c": 8.018, "beta": 102.21}, "sites": [["Hf", "4i", 0.1537, 0, 0.0738], ["Hf", "4i", 0.5003, 0, 0.2243], ["Si", "2a", 0, 0, 0], ["Te", "2c", 0, 0, 0.5], ["Te", "4i", 0.3295, 0, 0.1838], ["Te", "4i", 0.3332, 0, 0.6612]], "relaxed_in": "r²SCAN+rVV10", "starting_structure": "a calculated one from the Alexandria database"}, "ground_state": {"method": "r²SCAN+rVV10", "program": "dft", "energy_above_hull_meV_per_atom": 74, "magnetic_order": "none"}, "notes_on_the_results": {"notes": ["The free electrons' plasma energy is 2.78 eV (3.7 along b, 2.6 at 4° from a and 1.7 nearly perpendicular to the ab plane). The plasmon is given for light polarised in the direction in which the crystal conducts best. That polarisation's ε₁ first rises through zero at 0.82 eV, but with an ε₂ of 10 that is too damped to count as a plasmon. The lowest zero that is sharp, or has little loss, is the plasmon at 17.98 eV.", "Up to 8 eV, the mean ε₂ of the transitions between bands has local peaks of 16 at 1.8 eV and 11 at 4.7 eV. For light polarised in the direction in which the crystal conducts best, the ε₂ of the transitions between bands is already over 1 at 0.3 eV, the lowest energy that is looked at, so no onset is given. A clear window, in which it stays under 1 just above the plasmon, is looked for only where the plasmon lies under 5 eV.", "At 633 nm, depending on the polarisation, the reflectance runs from 40 to 49%, a contrast of 10 points by the unrounded values.", "The absorption of a small sphere of it in water has no strong, clear peak between 0.5 and 5 eV, but rises to 42 μm² per μm³ by 5 eV. The sphere's plasmon needs ε₁ near −3.5 and a small ε₂.", "From 0.50 eV to 0.66 eV the crystal is hyperbolic: ε₁ is negative for one polarisation and positive for another, and in both larger in size than ε₂. The loss matters least at 0.56 eV, where ε is −24 + 14i along b and 11 + 6.6i perpendicular to the ab plane. Its lower end is set by the positive ε₁, and just beyond it ε is 7.7 + 7.7i perpendicular to the ab plane. Its upper end is set by the negative ε₁, and just beyond it ε is −11 + 11i along b."]}, "run_times": {"this_property": ["r²SCAN+rVV10 single point with independent-particle optics (10 atoms, 240 k-points, 120-point k-mesh for the optics, 188 bands, k·p interpolation between the k-points): 1.8 min on 16 vCPUs (Intel Xeon)."]}}